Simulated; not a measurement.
{"material": "amorphous Zr₀.₈Si₀.₂O₂ on GaN", "family": "amorphous insulators on GaN and silicon carbide", "design": {"channel": "GaN", "host": "Zr", "guest": "Si", "share": 0.2, "nitrogen": 0}, "what": "one cell of amorphous Zr₀.₈Si₀.₂O₂", "formula": "Zr28O70Si7", "method": "Quenched from the melt with the learned potential PET-MAD, which also gave the vibrations, and relaxed with its cell in r²SCAN (our DFT code). The gap with vibrations is from one snapshot, so its difference from the gap at rest is noisy. A gap is at Γ. It passes over one filled level for every 20 anions, and up to as many empty ones that are spread over fewer than ten atoms. The optical permittivity is from r²SCAN in VASP.", "check_against_measurements": {"summary": "Barriers for holes were compared with 18 photoemission values from three groups, mostly of simple oxides on GaN. A change of insulator within one group's values was 0.63 eV off, against 1.03 eV for predicting no change, but among the metal oxides alone it was hardly better than predicting no change. Barriers for electrons failed the same check (1.6 eV off, no better than no change), and oxynitrides, the interface's own dipole and the other properties are unchecked.", "properties": {"barrier for holes": {"bar": "missed, with an error in a change of 0.63 eV, where 0.5 was allowed and predicting no change gives 1.03", "least_change_taken_as_resolved": "0.65 eV"}}, "failed": {"barrier for electrons": "an error in a change of 1.63 eV, against a bar of 0.50 and 1.60 for predicting no change"}}, "known_limit": "Against 12 measured cases on GaN and SiC, ten of this method's conduction edges were within about 0.8 eV, as often high as low. MgO's was about 3 eV too low, and that of an oxide of Al and Ti 1.5 eV too high. So a change in the barrier for electrons between insulators was no better than predicting none.", "caveats": ["By our own rule, a cell is partly crystallised if its cations' strongest Bragg peak is over half a perfect crystal's. Glassy ones have 0.15 to 0.4 of it, and some lie between.", "The hybrid's gaps of these glasses can miss those of real films by about 2 eV either way. Silica's is 9.9 eV against a measured 8.9 (Afanas'ev and Stesmans, 2000), and MgO's barriers on GaN are 2.3 eV for holes and 0.1 for electrons, against a measured 1.2 and 2.8 (Supardan and colleagues, 2019)."], "quench_ps": 13.8, "partly_crystallised": false, "density_g_cm3": 4.387, "optical_permittivity_zz": 3.693, "gap_ev": {"r2scan": 4.369, "hse06": 5.448, "dielectric_dependent_pbe0": 6.413, "dielectric_dependent_pbe0_with_vibrations": 6.152}, "cations": {"Si": {"anions_around": 4.0, "median_bond_angstrom": 1.624}, "Zr": {"anions_around": 6.143, "median_bond_angstrom": 2.127}}, "largest_force_left_ev_angstrom": 0.024, "structure_from_learned_potential": {"lattice_angstrom": [[11.348, 0.0, 0.0], [0.0, 11.348, 0.0], [0.0, 0.0, 11.348]], "sites_fractional": [["O", 0.9709, 0.7489, 0.5928], ["Si", 0.1512, 0.1959, 0.3108], ["Zr", 0.7075, 0.9939, 0.1991], ["O", 0.2705, 0.0132, 0.0231], ["Zr", 0.5864, 0.5833, 0.4559], ["Zr", 0.159, 0.8389, 0.4007], ["O", 0.0403, 0.5376, 0.0403], ["O", 0.2642, 0.1897, 0.6482], ["O", 0.3809, 0.4034, 0.7549], ["O", 0.6408, 0.7052, 0.5822], ["O", 0.2212, 0.3015, 0.9901], ["O", 0.337, 0.6968, 0.7481], ["O", 0.8649, 0.1053, 0.8117], ["Zr", 0.9302, 0.5965, 0.4723], ["O", 0.0598, 0.2029, 0.4197], ["Zr", 0.8197, 0.7304, 0.0611], ["Si", 0.0912, 0.7399, 0.6653], ["Zr", 0.011, 0.0042, 0.7883], ["Si", 0.4355, 0.7455, 0.2922], ["Zr", 0.2784, 0.5336, 0.673], ["O", 0.1211, 0.8553, 0.745], ["O", 0.1046, 0.6163, 0.7337], ["O", 0.1298, 0.1388, 0.8391], ["O", 0.413, 0.1536, 0.9175], ["O", 0.6083, 0.24, 0.3343], ["Zr", 0.5719, 0.2127, 0.9933], ["Zr", 0.5178, 0.6993, 0.7338], ["O", 0.9841, 0.0312, 0.6175], ["O", 0.2539, 0.4841, 0.508], ["Zr", 0.289, 0.4764, 0.3402], ["O", 0.111, 0.1056, 0.2051], ["O", 0.65, 0.8289, 0.766], ["O", 0.2059, 0.5439, 0.1946], ["O", 0.4684, 0.8416, 0.6159], ["O", 0.6838, 0.2709, 0.6624], ["Zr", 0.7994, 0.7379, 0.6955], ["O", 0.6255, 0.5554, 0.7563], ["Zr", 0.7227, 0.9916, 0.7756], ["Zr", 0.699, 0.5232, 0.914], ["O", 0.0149, 0.0102, 0.9972], ["O", 0.8966, 0.6357, 0.2057], ["O", 0.2784, 0.1581, 0.3585], ["O", 0.1553, 0.4044, 0.7599], ["Zr", 0.7831, 0.264, 0.8075], ["Zr", 0.2608, 0.2683, 0.7983], ["O", 0.2523, 0.9639, 0.5231], ["O", 0.6922, 0.0358, 0.61], ["O", 0.8463, 0.4311, 0.8583], ["O", 0.9984, 0.2635, 0.064], ["Zr", 0.1419, 0.1312, 0.0182], ["O", 0.7914, 0.8557, 0.5422], ["O", 0.991, 0.7808, 0.0542], ["O", 0.6121, 0.4731, 0.2915], ["O", 0.9237, 0.3054, 0.6813], ["O", 0.8737, 0.8802, 0.7862], ["Zr", 0.1224, 0.4022, 0.0944], ["O", 0.0661, 0.675, 0.3709], ["Zr", 0.3503, 0.1264, 0.5115], ["Zr", 0.6311, 0.1819, 0.5022], ["O", 0.4204, 0.6082, 0.3414], ["O", 0.4773, 0.2565, 0.5647], ["O", 0.8211, 0.1817, 0.4729], ["Zr", 0.0686, 0.6669, 0.1746], ["O", 0.0057, 0.9443, 0.3706], ["O", 0.3221, 0.8147, 0.3395], ["O", 0.3377, 0.9762, 0.7966], ["O", 0.8405, 0.8739, 0.1864], ["O", 0.7229, 0.572, 0.0847], ["O", 0.4124, 0.3642, 0.3123], ["O", 0.7062, 0.9938, 0.3743], ["Si", 0.5454, 0.3455, 0.2634], ["Zr", 0.9817, 0.4678, 0.7336], ["Zr", 0.9452, 0.3066, 0.4978], ["O", 0.7683, 0.2379, 0.9973], ["O", 0.5439, 0.3308, 0.122], ["O", 0.8259, 0.3425, 0.1889], ["O", 0.4554, 0.7556, 0.1498], ["O", 0.6167, 0.3588, 0.8673], ["O", 0.4717, 0.9109, 0.9682], ["O", 0.1634, 0.3331, 0.2625], ["O", 0.6411, 0.1209, 0.8509], ["O", 0.8558, 0.5736, 0.649], ["O", 0.025, 0.4657, 0.5567], ["Zr", 0.3029, 0.8687, 0.666], ["Si", 0.5278, 0.7928, 0.0289], ["Si", 0.8612, 0.2348, 0.1054], ["Zr", 0.7833, 0.4996, 0.2494], ["O", 0.5564, 0.783, 0.3631], ["O", 0.5928, 0.084, 0.1093], ["O", 0.6604, 0.8351, 0.0747], ["O", 0.632, 0.4347, 0.522], ["O", 0.7639, 0.6139, 0.401], ["O", 0.1319, 0.8335, 0.217], ["Zr", 0.8793, 0.0038, 0.4843], ["Si", 0.3766, 0.011, 0.9289], ["O", 0.1959, 0.7423, 0.5642], ["O", 0.8027, 0.6724, 0.8863], ["Zr", 0.5496, 0.3967, 0.6761], ["O", 0.5055, 0.0414, 0.4843], ["Zr", 0.0004, 0.9437, 0.1656], ["Zr", 0.6129, 0.8854, 0.5058], ["O", 0.8519, 0.1038, 0.1699], ["O", 0.458, 0.5621, 0.606], ["O", 0.9012, 0.4369, 0.3815], ["O", 0.5374, 0.6874, 0.9314]]}, "structure_after_r2scan": {"lattice_angstrom": [[11.594, -0.126, -0.078], [-0.126, 11.427, -0.018], [-0.078, -0.018, 11.06]], "sites_fractional": [["O", 0.9702, 0.748, 0.5983], ["Si", 0.1521, 0.1969, 0.315], ["Zr", 0.7076, 0.9936, 0.1976], ["O", 0.2718, 0.0244, 0.0251], ["Zr", 0.5858, 0.5842, 0.4528], ["Zr", 0.1581, 0.8404, 0.3996], ["O", 0.0436, 0.5387, 0.0288], ["O", 0.2689, 0.1897, 0.6468], ["O", 0.3818, 0.4015, 0.7546], ["O", 0.6413, 0.7033, 0.5831], ["O", 0.2179, 0.3025, 0.9916], ["O", 0.3377, 0.6935, 0.7457], ["O", 0.8696, 0.1042, 0.8137], ["Zr", 0.9286, 0.5976, 0.4728], ["O", 0.061, 0.2076, 0.4231], ["Zr", 0.8115, 0.7307, 0.0651], ["Si", 0.0903, 0.74, 0.6707], ["Zr", 0.0132, 0.001, 0.7918], ["Si", 0.4313, 0.745, 0.2938], ["Zr", 0.2811, 0.5318, 0.6735], ["O", 0.1232, 0.8555, 0.7513], ["O", 0.1069, 0.617, 0.7391], ["O", 0.1319, 0.1371, 0.8383], ["O", 0.4159, 0.1592, 0.9131], ["O", 0.6054, 0.2429, 0.3352], ["Zr", 0.5767, 0.2129, 0.9873], ["Zr", 0.518, 0.6974, 0.7358], ["O", 0.9833, 0.0282, 0.6174], ["O", 0.2519, 0.4834, 0.5046], ["Zr", 0.2912, 0.4744, 0.3355], ["O", 0.1083, 0.1043, 0.2095], ["O", 0.6532, 0.8293, 0.7633], ["O", 0.1967, 0.545, 0.1974], ["O", 0.4687, 0.8391, 0.6198], ["O", 0.6891, 0.2723, 0.6544], ["Zr", 0.8001, 0.7368, 0.6962], ["O", 0.6214, 0.5551, 0.7646], ["Zr", 0.7286, 0.9888, 0.7819], ["Zr", 0.7114, 0.5124, 0.9109], ["O", 0.0179, 0.0088, 0.9973], ["O", 0.8959, 0.6269, 0.1994], ["O", 0.2772, 0.1593, 0.3619], ["O", 0.1588, 0.405, 0.7585], ["Zr", 0.7896, 0.2594, 0.8014], ["Zr", 0.2615, 0.2708, 0.7989], ["O", 0.2574, 0.9603, 0.5218], ["O", 0.7032, 0.0331, 0.6113], ["O", 0.8538, 0.4271, 0.8596], ["O", 0.9969, 0.2634, 0.0646], ["Zr", 0.1418, 0.1328, 0.0221], ["O", 0.7919, 0.8527, 0.5397], ["O", 0.979, 0.7814, 0.0537], ["O", 0.61, 0.4721, 0.2897], ["O", 0.9288, 0.3054, 0.6818], ["O", 0.8749, 0.8788, 0.7915], ["Zr", 0.1183, 0.4039, 0.0907], ["O", 0.0583, 0.6795, 0.3685], ["Zr", 0.3563, 0.1236, 0.5141], ["Zr", 0.6357, 0.1753, 0.5007], ["O", 0.4222, 0.6056, 0.3345], ["O", 0.4832, 0.2525, 0.5651], ["O", 0.824, 0.1785, 0.4692], ["Zr", 0.0634, 0.6673, 0.1699], ["O", 0.0053, 0.9431, 0.3704], ["O", 0.3164, 0.8035, 0.3417], ["O", 0.336, 0.9782, 0.795], ["O", 0.8369, 0.8733, 0.1911], ["O", 0.7162, 0.5705, 0.0833], ["O", 0.4123, 0.3631, 0.3095], ["O", 0.7018, 0.996, 0.3759], ["Si", 0.5421, 0.3455, 0.2614], ["Zr", 0.988, 0.4699, 0.737], ["Zr", 0.9441, 0.3066, 0.4961], ["O", 0.7713, 0.2379, 0.9937], ["O", 0.5436, 0.3307, 0.1164], ["O", 0.825, 0.3397, 0.1898], ["O", 0.4512, 0.7648, 0.1499], ["O", 0.6237, 0.3541, 0.8605], ["O", 0.47, 0.9275, 0.9756], ["O", 0.1666, 0.3311, 0.2606], ["O", 0.645, 0.1203, 0.8441], ["O", 0.8579, 0.573, 0.6544], ["O", 0.0239, 0.4703, 0.5569], ["Zr", 0.3053, 0.8626, 0.667], ["Si", 0.5214, 0.806, 0.0288], ["Si", 0.8623, 0.2334, 0.1055], ["Zr", 0.7793, 0.4954, 0.2493], ["O", 0.5497, 0.7844, 0.3679], ["O", 0.6012, 0.0885, 0.1076], ["O", 0.6557, 0.8404, 0.0735], ["O", 0.6322, 0.4418, 0.5256], ["O", 0.7633, 0.6129, 0.3986], ["O", 0.1289, 0.8351, 0.2124], ["Zr", 0.878, 0.0014, 0.483], ["Si", 0.3749, 0.0197, 0.9291], ["O", 0.1897, 0.7438, 0.5652], ["O", 0.7993, 0.6721, 0.8877], ["Zr", 0.5499, 0.393, 0.6749], ["O", 0.5092, 0.0377, 0.4919], ["Zr", 0.9961, 0.942, 0.1684], ["Zr", 0.6136, 0.8844, 0.5133], ["O", 0.8531, 0.1021, 0.1686], ["O", 0.4577, 0.5599, 0.6046], ["O", 0.8958, 0.4378, 0.3832], ["O", 0.5206, 0.7067, 0.926]]}, "run_times": ["r²SCAN and HSE06 on the channel's crystal in our DFT code (4 atoms): 11 s on 16 vCPUs (Intel Xeon).", "melt, quench and vibrations of the glass with PET-MAD, 6 runs (105 atoms): 1,976 to 2,163 s each on 4 vCPUs (AMD EPYC).", "r²SCAN relaxation of the glass in our DFT code, 6 runs (105 atoms): 172 to 545 s each on 16 vCPUs (AMD EPYC, Intel Xeon).", "levels of the glass in our DFT code, once with HSE06 and twice with dielectric-dependent PBE0, 6 runs (105 atoms): 219 to 463 s each on 16 vCPUs (AMD EPYC, Intel Xeon).", "melt and quench of the insulator on the channel with PET-MAD, 10 runs (282 atoms): 1,074 to 4,193 s each on 16 vCPUs (AMD EPYC, Intel Xeon).", "r²SCAN relaxation of the stack in our DFT code, 10 runs (372 atoms): 355 to 721 s each on 16 vCPUs (AMD EPYC, Intel Xeon)."]}